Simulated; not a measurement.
{"formula": "Sc3Zr", "space_group": "P-6m2", "property": "optical response and colour of a metal", "method": {"name": "r²SCAN", "program": "dft", "known_error": "In our tests on 21 metals, its reflectance near 633 nm missed the measured one by 4 percentage points in the median, but by 19 to 28 in copper, TiN and AuAl₂, and in an earlier test by 38 in VN."}, "notes": ["The spectrum is that of independent particles, without local fields or spin–orbit coupling. The free electrons' damping isn't calculated, but taken as 0.1 eV. The transitions between bands are smeared by 0.1 eV, and their lifetimes, which would smooth peaks and dips, are left out.", "A reflectance is a flat surface's at normal incidence, and the colour is that of its mirror reflection in daylight. They and ε are means over polarisations. The film is free-standing and has that mean ε, and the sunlight is AM1.5G. The sphere is far smaller than the wavelength, and a value for a range is a mean over photon energy.", "These are the figures of the magnetic order that is given, and can change much with that order. The plasma energy and colour can be far off if the moments are false.", "The lowest plasmon is taken as the first energy at which ε₁ rises through zero with an ε₂ under 2, or under 5 if that zero is sharp. The strongest peak of energy loss can lie far higher.", "The remaining notes are on the crystal's structure and ground state.", "r²SCAN can give a metal moments that are too large, or that the real one lacks, and can choose the wrong order."], "caution": "The crystal's structure or ground state is in some doubt; see the notes after the results.", "values": {"unscreened_plasma_energy_of_free_electrons_eV": 2.93, "least_unscreened_plasma_energy_over_polarisations_eV": 2.56, "polarisation_of_plasmon_and_onset": "across c", "lowest_plasmon_eV": 7.78, "interband_onset_eV": null, "reflectance_percent": {"450 nm": 59, "550 nm": 55, "633 nm": 55, "650 nm": 54}, "permittivity_at_633_nm": {"ε1": 2.0, "ε2": 23}, "interband_ε2": {"0.5 eV": 29, "0.75 eV": 37, "1 eV": 27, "1.25 eV": 26, "1.5 eV": 24, "2 eV": 23, "3 eV": 11, "5 eV": 4.2}, "colour_CIELAB": {"L*": 80, "a*": 1, "b*": -2, "C*": 2}, "sunlight_absorbed_by_an_opaque_piece_percent": 44, "daylight_through_a_10_nm_film_percent": 22, "width_of_hyperbolic_range_eV": 0.0, "absorption_of_a_small_sphere_in_water_um2_per_um3": {"400 to 700 nm": 16, "700 to 1350 nm": 5.0}, "mean_interband_ε2_from_800_to_2500_nm": 29}, "structure": {"cell": {"a": 3.284, "c": 10.508}, "sites": [["Sc", "1a", 0, 0, 0], ["Sc", "2h", "1/3", "2/3", 0.2567], ["Zr", "1b", 0, 0, 0.5]], "relaxed_in": "r²SCAN", "starting_structure": "a calculated one from the Alexandria database"}, "ground_state": {"method": "r²SCAN", "program": "dft", "energy_above_hull_meV_per_atom": 11, "magnetic_order": "ferromagnetic", "kind_of_order_is_decided_in_this_method": false}, "notes_on_the_results": {"notes": ["The free electrons' plasma energy is 2.93 eV (3.1 across c and 2.6 along c). The plasmon is given for light polarised across c, where the crystal conducts best. That polarisation's ε₁ first rises through zero at 0.56 eV, but with an ε₂ of 27 that is too damped to count as a plasmon. The lowest zero that is sharp, or has little loss, is the plasmon at 7.78 eV. By axis, the lowest plasmons are: 7.78 eV (a zero at 0.56 eV is too damped) across c and 6.20 eV (a zero at 0.48 eV is too damped) along c.", "Up to 8 eV, the mean ε₂ of the transitions between bands has a local peak of 5.1 at 6.7 eV. For light polarised across c, the ε₂ of the transitions between bands is already over 1 at 0.3 eV, the lowest energy that is looked at, so no onset is given. A clear window, in which it stays under 1 just above the plasmon, is looked for only where the plasmon lies under 5 eV.", "At 633 nm, by axis, ε is 4.1 + 23i across c and −2.1 + 22i along c. Depending on the polarisation, it reflects 53% across c and 57% along c, a contrast of 4 points.", "The absorption of a small sphere of it in water has no strong, clear peak between 0.5 and 5 eV, but rises to 128 μm² per μm³ by 5 eV. The sphere's plasmon needs ε₁ near −3.5 and a small ε₂.", "From 0.81 eV to 1.22 eV, ε₁ is negative for one polarisation and positive for another, and that is the widest of several such stretches. But to count as hyperbolic it has to be larger in size than ε₂ in both, and no such range is 0.05 eV wide. Within that stretch it comes nearest at 0.96 eV, where ε is 11 + 23i across c and −10 + 40i along c.", "The remaining notes are on the crystal's structure and ground state.", "The magnetic order is undecided, since the lowest states are too close to rank with confidence."]}, "run_times": {"this_property": ["r²SCAN single point with independent-particle optics (4 atoms, 3,200 k-points, 74 bands, k·p interpolation between the k-points, spin-polarised): 3.4 min on 4 vCPUs (Intel Xeon)."]}}